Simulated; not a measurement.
{"formula": "CoPd2Al8", "space_group": "C2/m", "property": "plasma frequency and Fermi velocity", "method": {"name": "r²SCAN", "program": "The DFT code and BoltzTraP2 26.3.1", "known_error": "In our tests on 28 metals, its plasma frequencies missed the measured ones by 13% in the median and were mostly too high, most of all in the magnets Fe and FeSn, at 1.7 and 2.6 times the measured."}, "notes": ["BoltzTraP2 interpolated the bands from 2646 irreducible k-points. The sums over the Fermi surface are at 300 K, without spin–orbit coupling. The plasma frequency is Drude's, unscreened. All electrons are taken to have one mean free path λ, which isn't calculated. Correlations that make electrons heavier are left out.", "The remaining notes are on the crystal's structure and ground state.", "r²SCAN puts the magnetic metals Cr, Fe and Co too low in energy beside many of their compounds, so one that has been made can seem unstable, most of all where that element is among its competing phases."], "values": {"plasma_frequency_eV": 4.58, "rms_fermi_velocity_1e5_m_per_s": 6.91, "resistivity_times_mean_free_path_1e-16_ohm_m2": 17.7, "lowest_plasma_frequency_eV": 3.96, "highest_plasma_frequency_eV": 5.48, "resistivity_times_mean_free_path_along_best_axis_1e-16_ohm_m2": 13.3, "resistivity_times_mean_free_path_along_worst_axis_1e-16_ohm_m2": 21.9}, "structure": {"cell": {"a": 16.706, "b": 4.204, "c": 4.968, "beta": 106.61}, "sites": [["Co", "2a", 0, 0, 0], ["Pd", "4i", 0.3162, 0, 0.4053], ["Al", "4i", 0.0815, 0, 0.6822], ["Al", "4i", 0.1463, 0, 0.2491], ["Al", "4i", 0.2569, 0, 0.8454], ["Al", "4i", 0.467, 0, 0.7325]], "relaxed_in": "r²SCAN", "starting_structure": "a calculated one from the Alexandria database"}, "ground_state": {"method": "r²SCAN", "program": "dft", "energy_above_hull_meV_per_atom": 68, "magnetic_order": "none"}, "notes_on_the_results": {"notes": ["The plasma frequency is 5.48 eV along b, 4.14 at 27° from [101] and 3.96 at 28° from c, with a root mean square of 4.58. On their own k-mesh, these sums have 0.26 states per eV and atom at the Fermi level.", "The resistivity times λ is 13.3 × 10⁻¹⁶ Ω m² along b, 20.6 at 20° from [101] and 21.9 at 21° from c, with a harmonic mean of 17.7."]}, "run_times": {"this_property": ["r²SCAN single point with band energies, 8 runs (11 atoms, 280 k-points): from 11 s (bands at 137 k-points) to 21 s (bands at 1,323 k-points) on 16 vCPUs (AMD EPYC), summing to 1.9 min.", "BoltzTraP2, band interpolation and Boltzmann transport, 4 runs (11 atoms, 5 bands): from 6 s (137 irreducible k-points) to 42 s (2,646 irreducible k-points) on 4 vCPUs (AMD EPYC), summing to 65 s.", "Together these used 35 vCPU-minutes."]}}